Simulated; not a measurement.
{"property": "adsorption energy", "adsorbate": "CoCp2", "adsorbate_name": "bis(cyclopentadienyl)cobalt", "adsorbate_formula": "C10H10Co", "surface": "bare cubic TaN(100), distorted", "series": ["Adsorption of the compounds MCp2 on bare cubic TaN(100), distorted, changing the central atom M"], "definition": "The energy of the slab with one adsorbate, less those of the relaxed clean slab and the free adsorbate, so that a negative one means binding. It has no zero-point, thermal or spin–orbit term.", "method": "Plane-wave PAW DFT, with a dipole correction and Gaussian smearing of 0.2 eV, extrapolated to none. r²SCAN+rVV10 relaxed the slabs at a cutoff of 570 eV with a Γ-centred 3×3 mesh. rev-vdW-DF2 and vdW-DF2 each relaxed the lowest structure and its references again, with no search of its own (so a looser form may be lower in it) and with the slab scaled to its own lattice, at 510 eV (570 for vdW-DF2). The free adsorbate is in a box, at Γ with 0.01 eV of smearing, relaxed from a conformer that the learned potential OrbMol chose. The DFT code's cutoffs are the middle of a smooth edge, and its single points have its search for lower electronic states. Its runs with the adsorbate are spin-polarised, with a free moment.", "slab": "The slab was cut from the bulk crystal, with 3 atomic layers. The lowest is held at the bulk's places. The best arrangements from annealing with the learned potential PET-MAD-S were at most 0.01 eV lower in DFT. Its cell has 48 Ta and 48 N, and one adsorbate on one side, which is 0.65 per nm².", "search": "The learned potential PET-MAD with D3 and another learned potential proposed poses from 240 starts and 48 further moves. DFT took a few steps in 14 trials, and went on to relax 2. The search was for the whole molecule, and didn't look for its reactions, whose products may lie much lower. A further search with PET-MAD, from 80 more starts, let the molecule's ligands slip on its metal, and DFT's trials include its best whole poses. Starts were put in contact, so a barrier may lie between the gas and a structure here.", "known_errors": "Against 5 measured energies of small molecules on RuO₂, IrO₂ and TiN, r²SCAN+rVV10 failed our check. It missed them by 0.47 eV on average (41% of their mean), mostly binding too strongly. The other methods' errors in the energies were 31% in rev-vdW-DF2, 17% in vdW-DF2 and 36% in RPBE. None of those adsorbates had Co. Against the RPA on its own structures, on Cu, Ru, Mo and TiN, r²SCAN+rVV10 bound molecules more strongly by 0.42 eV on average (44%, in 38 cases), and atoms and radicals by 0.45 eV (12%, in 17). rev-vdW-DF2 did so by 21% and 13%. In 70 random cases, two searches that were at least as thorough as this one differed by over 0.05 eV in five (by up to 1.2 eV, or about 50%), and in a sixth only one of them found a minimum with the molecule whole. So a lower structure is missed in a few per cent or more. In 25 cases, 1.3 to 2 times the area moved the energy by 0.02 eV on average (1%), and 0.19 at most. On ten metallic faces two more held layers moved CO's and O's energies by 0.06 eV on average (2%), and by 0.13 at most. ", "notes": ["A ligand has slipped or loosened, so that 4 of the molecule's 10 Co–C bonds are still near a normal length.", "Real cubic TaN has vacancies. This perfect, thin slab distorts, which lifts one top N in four and lowers the energy by about 0.17 eV for each top Ta. That pattern is this cell's, not a measured one, and an adsorbate can change it.", "Relaxed again without the adsorbate, the slab ended magnetic, and 0.05 eV below its first state in r²SCAN+rVV10, and the energies count from that lower one.", "The energies here count from a higher, metastable form."], "doubts": ["Some of these results are doubtful; see the notes after them."], "adsorption_energy_eV": {"r²SCAN+rVV10": -2.11, "rev-vdW-DF2": -2.09, "vdW-DF2": -1.53}, "agreement": "The 3 functionals agree on the sign. They span 0.58 eV, or 27% of r²SCAN+rVV10's value.", "in_r²SCAN+rVV10": {"geometry": {"about": "A bond here is a distance within 0.4 Å of the sum of two covalent radii, or 0.3 Å with H.", "binding": "Its Co is bonded to 1 N and 2 Ta of the surface; 4 of its C are each bonded to 1 Ta of the surface. Within the adsorbate 5 Co–C bonds opened.", "bonds_to_the_surface": {"adsorbate Co (which had bonds to 10 C) to surface Ta (which had 5 N among its neighbours)": {"ang": [2.46, 2.5], "bond_index_ICOBI": [0.59, 0.57]}, "adsorbate C (which had bonds to 2 C, 1 H and 1 Co) to surface Ta (which had 5 N among its neighbours)": {"ang": [2.36, 2.38, 2.72, 2.74], "bond_index_ICOBI": [0.43, 0.47, 0.16, 0.17]}, "adsorbate Co (which had bonds to 10 C) to surface N (which had bonds to 5 Ta)": {"ang": [1.98], "bond_index_ICOBI": [0.3]}}, "height_of_its_lowest_Co_over_the_outermost_N_ang": 1.72, "its_most_changed_bonds_free_and_adsorbed_ang": {"Co–C": [[2.054, 3.896], [2.109, 3.328], [2.123, 3.319], [2.091, 3.14]], "C–C": [[1.414, 1.498], [1.405, 1.465], [1.436, 1.378], [1.442, 1.388]], "C–H": [[1.078, 1.093], [1.078, 1.092], [1.079, 1.085], [1.079, 1.085]]}, "largest_move_in_the_slab_but_for_H_ang": {"N": 0.62}, "shortest_distance_to_its_periodic_images_ang": 3.57}, "parts_of_the_energy_eV": {"straining_the_slab": 1.0, "straining_the_adsorbate": 4.75, "between_its_periodic_images_without_the_slab": -0.01, "joining_the_two_in_those_shapes": -7.85}, "rVV10's_term_within_the_whole_eV": -1.05, "bader_charges_e": {"net_on_the_adsorbate's_atoms": -1.08, "at_its_closest_bonds_before_and_after": {"adsorbate Co (which had bonds to 10 C)": [0.79, 0.26], "surface N (which had bonds to 5 Ta)": [-1.77, -1.74], "adsorbate C (which had bonds to 2 C, 1 H and 1 Co)": [-0.1, -0.29], "surface Ta (which had 5 N among its neighbours)": [1.84, 1.9]}}, "dipole_of_the_free_adsorbate_debye": 0.04, "work_function_clean_and_covered_eV": [3.34, 3.26], "d_band_centre_of_the_clean_site_from_the_fermi_level_eV": {"Ta": 0.54}, "moments_muB": {"free_adsorbate": 1.0, "clean_slab": -0.01, "slab_with_the_adsorbate": 0.64, "of_which_on_the_adsorbate_by_hirshfeld": -0.04, "largest_on_an_atom_of_the_slab": {"Ta": -0.4}}, "other_relaxed_structures": [{"binding": "3 of its C are each bonded to 1 Ta of the surface; its Co is bonded to 1 N of the surface. Within the adsorbate 3 Co–C bonds opened.", "closest_bonds": ["adsorbate C (which had bonds to 2 C, 1 H and 1 Co) to surface Ta (which had 5 N among its neighbours), 2.37 Å", "adsorbate Co (which had bonds to 10 C) to surface N (which had bonds to 5 Ta), 1.96 Å"], "energy_from_the_same_zero_eV": -1.38}], "structure": {"about": "In Å, from the slab's nearest atom, with z along the outward normal.", "cell_ang": [[12.409, 0.0, 0.0], [0.0, 12.409, 0.0], [0.0, 0.0, 26.0]], "adsorbate": ["Co 0.00 -1.01 1.70", "C -0.21 -0.01 3.50", "C -1.38 0.45 2.88", "C -1.13 1.75 2.26", "C 0.28 2.01 2.51", "C 0.83 0.94 3.21", "H -0.14 -0.77 4.27", "H -2.37 0.03 3.02", "H -1.85 2.55 2.44", "H 0.79 2.93 2.29", "H 1.86 0.87 3.53", "C 0.38 -4.85 2.29", "C 1.40 -3.94 2.47", "C 0.82 -2.62 2.75", "C -0.61 -2.76 2.67", "C -0.91 -4.16 2.23", "H 0.49 -5.92 2.29", "H 2.44 -4.19 2.64", "H 1.35 -2.00 3.47", "H -1.31 -2.31 3.36", "H -1.75 -4.64 2.74"], "nearest_atoms_of_the_slab": ["N 0.00 0.00 0.00", "Ta -1.59 1.64 -0.05", "Ta -1.58 -4.57 -0.02", "N 0.01 -6.30 -0.08", "Ta -1.59 -1.68 -0.06", "Ta 1.66 -1.59 -0.09", "N 0.05 3.12 -0.12", "N -3.18 3.10 0.28", "Ta 1.63 -4.78 -0.12", "N 3.15 -3.14 0.13", "N 0.09 -3.22 -0.22", "N -3.04 -0.04 0.16", "Ta 1.66 1.41 -0.11", "N 3.10 3.05 0.23", "N 3.19 -6.26 0.39", "Ta 1.71 4.67 -0.18", "N -3.18 -3.10 0.31", "N -3.03 -6.22 0.24", "Ta -1.62 4.56 -0.16", "Ta 4.59 -4.74 -0.18", "N 3.20 -0.06 0.31", "Ta -4.55 1.51 -0.16"]}}, "as_the_other_functionals_relaxed_it": {"rev-vdW-DF2": {"lattice_longer_by_percent": 0.4, "binding": "Its Co is bonded to 1 N and 2 Ta of the surface; 5 of its C are each bonded to 1 Ta of the surface. Within the adsorbate 5 Co–C bonds opened.", "bond_from_its_Co_to_Ta_ang": 2.47}, "vdW-DF2": {"lattice_longer_by_percent": 2.9, "binding": "Its Co is bonded to 1 N and 2 Ta of the surface; 2 of its C are each bonded to 1 Ta of the surface. Within the adsorbate 7 Co–C bonds opened.", "bond_from_its_Co_to_Ta_ang": 2.46, "note": "Relaxed again without the adsorbate, its slab ended 0.05 eV below its first form in this functional, and its energies count from that lower one."}}, "orbital_levels_from_the_vacuum_eV": {"about": "An empty level within 1.2 eV of the vacuum is left out.", "r²SCAN+rVV10": {"free_adsorbate": {"highest_filled": -3.04, "lowest_empty": -2.17}}}, "notes_on_the_results": {"doubts": ["In r²SCAN+rVV10, the DFT code gave the warning unconfirmed_state for the slab with the adsorbate.", "It counts as whole, but has 6 Co–C bonds stretched by over 18%, and so has gone part of the way to a reaction."]}, "runs_below": "They are those on the slab with its adsorbate, and any that ran out of memory. The references' had like inputs, and are left out with their warnings. The first steps were stopped after six on purpose, which the DFT code can call a failure.", "run_times": ["run in the DFT code that needed more memory: 147 s on 8 vCPUs (AMD EPYC).", "relaxations with a learned potential, and not DFT (117 atoms): 55 s on one shared H100.", "search for poses with the learned potential PET-MAD-S 1.6.0 and D3, 2 runs (117 atoms): 1,259 to 2,012 s each on 16 vCPUs (AMD EPYC).", "run in the DFT code that needed more memory, 14 runs: 286 to 1,150 s each on 16 vCPUs (AMD EPYC, Intel Xeon).", "r²SCAN+rVV10 first steps from several poses in the DFT code, 4 runs (117 atoms): 2,462 to 6,879 s each on 32 vCPUs (AMD EPYC).", "r²SCAN+rVV10 relaxation, 3 runs (117 atoms): 2,659 to 4,803 s each on 32 vCPUs (AMD EPYC, Intel Xeon).", "r²SCAN+rVV10 single point, 2 runs (117 atoms): 5,382 to 5,739 s each on 32 vCPUs (AMD EPYC, Intel Xeon).", "rev-vdW-DF2 relaxation (117 atoms): 1,293 s on 32 vCPUs (AMD EPYC).", "rev-vdW-DF2 single point (117 atoms): 159 s on 16 vCPUs (AMD EPYC).", "vdW-DF2 relaxation (117 atoms): 2,876 s on 32 vCPUs (AMD EPYC).", "vdW-DF2 single point (117 atoms): 263 s on 16 vCPUs (AMD EPYC)."]}